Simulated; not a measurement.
{"formula": "Fr2PdAs2", "space_group": "Cmcm", "property": "band gap", "method": {"name": "HSE06, without phonons or spin–orbit coupling, but for the values that name the coupling", "program": "dft", "known_error": "In our tests on nine compounds of Pd, Pt or Ir without moments, none an oxide, fluoride or chloride, HSE06 missed the measured gap by 0.3 eV on average, either way."}, "notes": ["HSE06's band edges were sought on its k-mesh, at points where the ground state's bands lie at or near their edges, and where its own levels pointed to a narrower gap. So a place that symmetry doesn't fix is usually taken from those bands, and is only rough.", "The change that spin–orbit coupling makes to the gap is from HSE06 made self-consistent with it.", "Coordinates of k are in the reciprocal axes of the conventional cell.", "The remaining notes are on the crystal's structure and ground state.", "Nearly all the compounds of Fr from which the hull is built are copies of like elements' compounds, so a missing competing phase is likelier than usual."], "structure": {"cell": {"a": 7.156, "b": 15.13, "c": 6.403}, "sites": [["Fr", "4c", 0, 0.2096, 0.25], ["Fr", "4c", 0, 0.5899, 0.25], ["Pd", "4a", 0, 0, 0], ["As", "8g", 0.1678, 0.9002, 0.25]], "relaxed_in": "r²SCAN+rVV10", "starting_structure": "a guess, made by putting other elements into another crystal's structure, with its cell estimated from like compounds, by learned potentials and a fit to DFT's volumes"}, "values": {"band_gap_eV": 1.34, "gap_type": "indirect", "valence_top_at": "zone-boundary point k = (0, 0, 0.5)", "conduction_bottom_at": "near k = (0.59, 0.04, 0.28)", "least_direct_gap_eV": 1.81, "least_direct_gap_at": "near k = (0.59, 0.04, 0.28)", "band_gap_with_spin_orbit_eV": 1.34, "least_direct_gap_with_spin_orbit_eV": 1.8}, "ground_state": {"method": "r²SCAN+rVV10", "program": "dft", "energy_above_hull_meV_per_atom": 0, "band_gap_eV": 0.99, "band_gap_with_spin_orbit_eV": 0.99, "magnetic_order": "none"}, "run_times": {"this_property": ["HSE06 single point with band energies, 2 runs (10 atoms): 22 s (3×3×3 k-mesh, bands at 2 k-points) and 43 s (48 k-points, bands at 4 k-points) on 32 vCPUs (Intel Xeon).", "HSE06+SOC single point with band energies (10 atoms, 3×3×3 k-mesh, bands at 2 k-points): 2.0 h on 16 vCPUs (Intel Xeon).", "Together these used 33 vCPU-hours."]}}